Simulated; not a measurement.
{"formula": "VCoRuZn", "space_group": "F-43m", "property": "optical response and colour of a metal", "method": {"name": "r²SCAN", "program": "dft", "known_error": "In our tests on 21 metals, its reflectance near 633 nm missed the measured one by 4 percentage points in the median, but by 19 to 28 in copper, TiN and AuAl₂, and in an earlier test by 38 in VN."}, "notes": ["The spectrum is that of independent particles, without local fields or spin–orbit coupling. The free electrons' damping isn't calculated, but taken as 0.1 eV. The transitions between bands are smeared by 0.1 eV, and their lifetimes, which would smooth peaks and dips, are left out.", "A reflectance is a flat surface's at normal incidence, and the colour is that of its mirror reflection in daylight. They and ε are means over polarisations. The film is free-standing and has that mean ε, and the sunlight is AM1.5G. The sphere is far smaller than the wavelength, and a value for a range is a mean over photon energy.", "These are the figures of the magnetic order that is given, and can change much with that order. The plasma energy and colour can be far off if the moments are false. Its magnetic order, with its orbitals, has less symmetry than the structure, and so adds to any difference between polarisations. Domains, or warmth, would average that part out.", "The lowest plasmon is taken as the first energy at which ε₁ rises through zero with an ε₂ under 2, or under 5 if that zero is sharp. The strongest peak of energy loss can lie far higher. Over 8 eV ε₁ often grazes zero, so the plasmon can be many eV wide, and another zero could have counted. Its energy hasn't been tested against measurement.", "The remaining notes are on the crystal's structure and ground state.", "r²SCAN puts the magnetic metals Cr, Fe and Co too low in energy beside many of their compounds, so one that has been made can seem unstable, most of all where that element is among its competing phases.", "r²SCAN can give a metal moments that are too large, or that the real one lacks, and can choose the wrong order."], "structure": {"cell": {"a": 5.833}, "sites": [["V", "4a", 0, 0, 0], ["Co", "4c", 0.25, 0.25, 0.25], ["Ru", "4d", 0.75, 0.75, 0.75], ["Zn", "4b", 0.5, 0.5, 0.5]], "relaxed_in": "r²SCAN", "starting_structure": "a calculated one from the Open Quantum Materials Database"}, "values": {"unscreened_plasma_energy_of_free_electrons_eV": 1.9, "lowest_plasmon_eV": 16.15, "interband_onset_eV": null, "reflectance_percent": {"450 nm": 69, "550 nm": 65, "633 nm": 64, "650 nm": 64}, "permittivity_at_633_nm": {"ε1": 11, "ε2": 49}, "interband_ε2": {"0.5 eV": 45, "0.75 eV": 37, "1 eV": 36, "1.25 eV": 41, "1.5 eV": 39, "2 eV": 48, "3 eV": 25, "5 eV": 8.7}, "colour_CIELAB": {"L*": 84, "a*": 1, "b*": -3, "C*": 3}, "sunlight_absorbed_by_an_opaque_piece_percent": 37, "daylight_through_a_10_nm_film_percent": 8, "width_of_hyperbolic_range_eV": null, "absorption_of_a_small_sphere_in_water_um2_per_um3": {"400 to 700 nm": 6.7, "700 to 1350 nm": 2.1}, "mean_interband_ε2_from_800_to_2500_nm": 39}, "ground_state": {"method": "r²SCAN", "program": "dft", "energy_above_hull_meV_per_atom": 38, "magnetic_order": "antiferromagnetic"}, "notes_on_the_results": {"notes": ["The mean ε₁ first rises through zero at 0.17 eV, but with an ε₂ of 114 that is too damped to count as a plasmon. The lowest zero that is sharp, or has little loss, is the plasmon at 16.15 eV.", "Up to 8 eV, the mean ε₂ of the transitions between bands has a local peak of 51 at 1.9 eV. It is already over 1 at 0.3 eV, the lowest energy that is looked at, so no onset is given. A clear window, in which it stays under 1 just above the plasmon, is looked for only where the plasmon lies under 5 eV.", "At 633 nm, depending on the polarisation, the reflectance runs from 63 to 67%, a contrast of 3 points by the unrounded values.", "The absorption of a small sphere of it in water has no strong, clear peak between 0.5 and 5 eV, but rises to 58 μm² per μm³ by 5 eV. The sphere's plasmon needs ε₁ near −3.5 and a small ε₂.", "From 2.17 eV to 2.46 eV, ε₁ is negative for one polarisation and positive for another, and that is the widest of several such stretches. But to count as hyperbolic it has to be larger in size than ε₂ in both, and no such range is 0.05 eV wide. Within that stretch it comes nearest at 2.31 eV, where ε is −3.5 + 42i along c and 3.4 + 41i along b.", "The order of its spins splits polarisations that the structure makes alike, so its contrast between polarisations and any hyperbolic range may owe something to that order, and aren't given as values."]}, "run_times": {"this_property": ["r²SCAN single point with independent-particle optics (8 atoms, 2,048 k-points, 122 bands, k·p interpolation between the k-points, spin-polarised): 1.8 min on 16 vCPUs (AMD EPYC)."]}}